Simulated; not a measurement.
{"formula": "Fe3O3(PO4)", "space_group": "R3m", "property": "core-level shift in X-ray photoemission", "of": {"line": "Fe 2p", "reference": "LaFePO, in space group 129"}, "method": {"name": "r²SCAN without a U or spin–orbit coupling, with a core electron lifted to the lowest empty level on one atom in a supercell of 88 atoms, and the valence electrons relaxed (ΔSCF). Our own script subtracts the reference crystal's result", "program": "VASP 6.6.1, with our DFT code and pydefect 0.10.1 for a charged supercell's images", "known_error": "Our only tests on magnets were ten lines of Fe, Co, Ni, NiO, Co₃Sn₂S₂, CuBi₂O₄ and VN (to which r²SCAN gives moments), of which divalent Cu's lay 1.9 eV below the measured one with the electron lifted as here, and the others from 0.7 below to 0.4 above, while in ionic oxides without moments most lines were about 1 eV too high."}, "notes": ["Counted from the valence band's top, as the known error's measurements of such crystals are too, a shift tells as much of that top as of the atom's charge. Counted from the Fermi level, as most spectra are, the line would lie higher by up to that top's real distance from the conduction band. The top is r²SCAN's, whose error differs between kinds of state, so a small shift between two crystals with unlike tops may be the functional's.", "A positive shift is a higher binding energy than the reference's. The initial-state part is from the level's depth in the ground state, and the screening part is positive where the hole is screened less well than in the reference. Satellites, vibrations and surfaces are left out.", "The reference was calculated at its structure as relaxed in r²SCAN.", "The remaining notes are on the crystal's structure and ground state.", "In our tests on oxides, the gap in r²SCAN with a U missed measured ones by 0.5 eV on average, and was about as often too wide as too narrow.", "r²SCAN+U can choose the wrong magnetic order, or give one to a crystal that really has none."], "values": {"binding_energy_from_the_valence_band_top_eV": 708.73, "binding_energy_shift_eV": 1.93, "initial_state_part_eV": 1.02, "screening_part_eV": 0.91, "counted_from": "the valence band's top", "reference_counted_from": "the Fermi level"}, "structure": {"cell": {"a": 8.03, "c": 6.871}, "sites": [["Fe", "9b", 0.1298, 0.8702, 0], ["P", "3a", 0, 0, 0.5922], ["O", "3a", 0, 0, 0.8223], ["O", "9b", 0.2066, 0.7934, 0.7745], ["O", "9b", 0.2283, 0.7717, 0.1966]], "relaxed_in": "r²SCAN+U (U = 2.5 eV on Fe)", "starting_structure": "a measured one from the Crystallography Open Database"}, "ground_state": {"method": "r²SCAN+U", "program": "our DFT code", "energy_above_hull_meV_per_atom": 6, "magnetic_order": "antiferromagnetic"}, "notes_on_the_results": {"notes": ["The spins were started in the crystal's antiferromagnetic order, but without its U. The reference, LaFePO, is calculated with no moments allowed, so any shift includes what the moments themselves do. The calculated moment on Fe, if it is real, would split the line into a multiplet. That is left out, since the level is averaged over both spins, so a spectrum's tallest peak may lie elsewhere. The hole changes its atom's valence moment from 3.7 to 2.8 μB. A real line then has satellites, and this is the energy of its best screened part.", "In r²SCAN, whose gaps are usually too narrow, the hole pulls an empty level down to the valence band, and electrons fall into it. That makes the energy less sure than usual. With the core electron taken out, the supercell's charge then spreads through that band, and a point charge's correction for its periodic images doesn't apply. So the energy is a neutral supercell's, in which the core electron stays, and which has no such correction. That stands for photoemission with the lowered level filled, since taking an electron from the valence band's top, far from the hole, costs nothing on this scale. If a real hole pulls such a level down too, its line has satellites, and this is the energy of its best screened part.", "The level's depth is from the crystal's own cell, and the screening part from two runs of the supercell with the same settings, with the hole and without. There the hole's atom is a species of its own, and the others may have softer PAW files. The neutral supercell was run beside a charged one, and is taken since its energy is lower than that one's with the correction. Its valence band's top is placed by a further run of the crystal's own cell, with the other atoms' PAW files."]}, "run_times": {"this_property": ["Our DFT code, PBEsol+U DFPT permittivity and Born charges with their ground state (22 atoms, 80 k-points, further k-points of its own for the field's response, spin-polarised): 36 s on 16 vCPUs (AMD EPYC).", "pydefect, image-charge correction: 2 s on 4 vCPUs (AMD EPYC).", "Its runs, timed or not, include those on its reference."]}}